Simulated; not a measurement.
{"formula": "CaAu2GaAl", "space_group": "I-4m2", "property": "optical response and colour of a metal", "method": {"name": "r²SCAN", "program": "dft", "known_error": "In our tests on 21 metals, its reflectance near 633 nm missed the measured one by 4 percentage points in the median, but by 19 to 28 in copper, TiN and AuAl₂, and in an earlier test by 38 in VN."}, "notes": ["The spectrum is that of independent particles, without local fields or spin–orbit coupling. The free electrons' damping isn't calculated, but taken as 0.1 eV. The transitions between bands are smeared by 0.1 eV, and their lifetimes, which would smooth peaks and dips, are left out.", "A reflectance is a flat surface's at normal incidence, and the colour is that of its mirror reflection in daylight. They and ε are means over polarisations. The film is free-standing and has that mean ε, and the sunlight is AM1.5G. The sphere is far smaller than the wavelength, and a value for a range is a mean over photon energy. The dip is the lowest clear local minimum from 390 to 750 nm, and its place is only rough.", "r²SCAN puts the filled d bands of Au too high, so any transitions from them begin too low, in a true metal by some tenths of an eV.", "The lowest plasmon is taken as the first energy at which ε₁ rises through zero with an ε₂ under 2, or under 5 if that zero is sharp. The strongest peak of energy loss can lie far higher. Over 8 eV ε₁ often grazes zero, so the plasmon can be many eV wide, and another zero could have counted. Its energy hasn't been tested against measurement."], "caution": "The crystal's structure or ground state is in some doubt; see the notes after the results.", "structure": {"cell": {"a": 4.198, "c": 11.538}, "sites": [["Ca", "2a", 0, 0, 0], ["Au", "4e", 0, 0, 0.3807], ["Ga", "2c", 0, 0.5, 0.25], ["Al", "2d", 0, 0.5, 0.75]], "relaxed_in": "r²SCAN", "starting_structure": "a calculated one from the Alexandria database"}, "values": {"unscreened_plasma_energy_of_free_electrons_eV": 6.34, "least_unscreened_plasma_energy_over_polarisations_eV": 5.45, "polarisation_of_plasmon_and_onset": "across c", "lowest_plasmon_eV": 12.1, "interband_onset_eV": null, "reflectance_percent": {"450 nm": 59, "550 nm": 67, "633 nm": 70, "650 nm": 71}, "permittivity_at_633_nm": {"ε1": -13, "ε2": 14}, "dip_in_reflectance": {"wavelength_nm": 570, "reflectance_percent": 65}, "interband_ε2": {"0.5 eV": 63, "0.75 eV": 26, "1 eV": 22, "1.25 eV": 26, "1.5 eV": 21, "2 eV": 13, "3 eV": 7.2, "5 eV": 5.6}, "plasmonic_quality_−ε1/ε2_at_633_nm": 0.91, "colour_CIELAB": {"L*": 86, "a*": -4, "b*": 6, "C*": 7}, "sunlight_absorbed_by_an_opaque_piece_percent": 28, "daylight_through_a_10_nm_film_percent": 29, "width_of_hyperbolic_range_eV": 0.0, "absorption_of_a_small_sphere_in_water_um2_per_um3": {"400 to 700 nm": 25, "700 to 1350 nm": 4.1}, "mean_interband_ε2_from_800_to_2500_nm": 28}, "ground_state": {"method": "r²SCAN", "program": "dft", "energy_above_hull_meV_per_atom": 26, "magnetic_order": "none"}, "notes_on_the_results": {"notes": ["The free electrons' plasma energy is 6.34 eV (6.7 across c and 5.4 along c). The plasmon is given for light polarised across c, where the crystal conducts best. With the transitions between bands, the lowest plasmon lies at 12.10 eV, where that polarisation's ε₁ rises through zero and ε₂, with the free electrons' part, is 1.2.", "For light polarised across c, the ε₂ of the transitions between bands is already over 1 at 0.3 eV, the lowest energy that is looked at, so no onset is given. A clear window, in which it stays under 1 just above the plasmon, is looked for only where the plasmon lies under 5 eV.", "At 633 nm, depending on the polarisation, it reflects 67% across c and 75% along c, a contrast of 8 points.", "Between 0.5 and 5 eV, a small sphere of it in water absorbs with its most prominent peak at 4.08 eV, where its cross-section for each volume is 78 μm² per μm³ and ε is −2.2 + 4.5i for the polarisation that absorbs most. The sphere's plasmon needs ε₁ near −3.5 and a small ε₂.", "From 1.12 eV to 1.23 eV, ε₁ is negative for one polarisation and positive for another. But to count as hyperbolic it has to be larger in size than ε₂ in both, and no such range is 0.05 eV wide. Within that stretch it comes nearest at 1.16 eV, where ε is −32 + 22i across c and 2.6 + 37i along c.", "The remaining notes are on the crystal's structure and ground state.", "Another structure of this formula, one from OQMD in space group P4/nmm, lies 25 meV per atom below the crystal."]}, "run_times": {"this_property": ["r²SCAN single point with independent-particle optics (5 atoms, 576 k-points, 69 bands, k·p interpolation between the k-points): 49 s on 4 vCPUs (AMD EPYC)."]}}